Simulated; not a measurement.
{"series": "dissociative adsorption, as the site changes (reaction: AsH₃(g) → AsH₂* + H*; crystal: Si; face: (001)-2×1; cover of the other sites: H)", "what_changes": "the site", "about": "These values are gathered from the members' own records, and the series may have further members that aren't given here. A pair of members is compared in the methods that have both. The methods disagree on it if two put it in opposite orders, each by more than any stated margin, and it's otherwise too close to tell if one is within that margin. Signs are counted likewise. A percentage is null where the mean size is within the margin. Agreement between methods doesn't show that they're right.", "quantities": [{"quantity": "the adsorption energy, in eV", "methods_and_checks": [{"for": ["at neighbouring atoms of two dimers in one row (bare Si and bare Si)"], "about": "Plane-wave PAW DFT on slabs in the DFT code, with no zero-point terms. A learned potential proposed the structures, r²SCAN+rVV10 converged them, and any other method is a single point on those. This sort of step missed our check against measurements. Against 3 measured activation energies of hydrides' and HCl's sticking on Si(001) and Ge(001), with zero-point terms added and the lowest of our mechanisms for each, r²SCAN+rVV10 was off by 0.33 eV on average (98% of their mean size), and too low in each. On the same structures the error was 0.26 eV (77%) in HSE06-D3(BJ), 0.21 eV (62%) in rev-vdW-DF2, 0.19 eV (57%) in RPBE. An apparent activation energy of sticking is only a rough measure of the saddle's energy from the gas. RPBE has no dispersion term, so can put a state that dispersion binds, as it does a large adsorbed molecule, far too high. The methods' agreement is therefore also counted without it."}, {"for": ["at the two atoms of one dimer (bare Si and bare Si)"], "about": "Plane-wave PAW DFT on slabs in the DFT code, with no zero-point terms. A learned potential proposed the structures, r²SCAN+rVV10 converged them, and any other method is a single point on those. This sort of step missed our check against measurements. Against 3 measured activation energies of hydrides' and HCl's sticking on Si(001) and Ge(001), with zero-point terms added and the lowest of our mechanisms for each, r²SCAN+rVV10 was off by 0.33 eV on average (98% of their mean size), and too low in each. On the same structures the error was 0.26 eV (77%) in HSE06-D3(BJ), 0.21 eV (62%) in rev-vdW-DF2, 0.19 eV (57%) in RPBE. An apparent activation energy of sticking is only a rough measure of the saddle's energy from the gas. RPBE has no dispersion term, so can put a state that dispersion binds, as it does a large adsorbed molecule, far too high. The methods' agreement is therefore also counted without it. A value “on a cluster” is a hybrid's on the slab, corrected to the named method on a cluster that is cut from it, and so isn't independent of that hybrid's."}], "members": [{"member": "at neighbouring atoms of two dimers in one row (bare Si and bare Si)", "r²SCAN+rVV10": -0.67, "HSE06-D3(BJ)": -0.89, "rev-vdW-DF2": -0.76, "RPBE": -0.34, "ωB97M-V": -0.96}, {"member": "at the two atoms of one dimer (bare Si and bare Si)", "r²SCAN+rVV10": -0.81, "CCSD(T) on a cluster": -0.8, "HSE06-D3(BJ)": -1.0, "rev-vdW-DF2": -0.7, "RPBE": -0.31, "ωB97M-V on a cluster": -0.89}], "agreement": {"margin": 0.03, "all methods but RPBE and CCSD(T) on a cluster and ωB97M-V on a cluster": {"on_each_member's_sign": {"agree": 2, "disagree": 0}, "on_each_pair's_order": {"agree": 0, "disagree": 1}}, "all methods": {"on_each_member's_sign": {"agree": 2, "disagree": 0}, "on_each_pair's_order": {"agree": 0, "disagree": 1}}, "HSE06-D3(BJ) against r²SCAN+rVV10": {"on_each_member's_sign": {"agree": 2, "disagree": 0}, "on_each_pair's_order": {"agree": 1, "disagree": 0}, "mean_difference": -0.205, "mean_absolute_difference_as_percent_of_the_mean_size": 27.7, "mean_absolute_difference_in_changes_between_members_as_percent_of_their_mean_size": 21.4}, "rev-vdW-DF2 against r²SCAN+rVV10": {"on_each_member's_sign": {"agree": 2, "disagree": 0}, "on_each_pair's_order": {"agree": 0, "disagree": 1}, "mean_difference": 0.01, "mean_absolute_difference_as_percent_of_the_mean_size": 13.5, "mean_absolute_difference_in_changes_between_members_as_percent_of_their_mean_size": 142.9}, "RPBE against r²SCAN+rVV10": {"on_each_member's_sign": {"agree": 2, "disagree": 0}, "on_each_pair's_order": {"agree": 0, "disagree": 0, "too_close_to_tell": 1}, "mean_difference": 0.415, "mean_absolute_difference_as_percent_of_the_mean_size": 56.1, "mean_absolute_difference_in_changes_between_members_as_percent_of_their_mean_size": 121.4}}}, {"quantity": "the reaction energy, in eV", "methods_and_checks": [{"for": ["at neighbouring atoms of two dimers in one row (bare Si and bare Si)"], "about": "Plane-wave PAW DFT on slabs in the DFT code, with no zero-point terms. A learned potential proposed the structures, r²SCAN+rVV10 converged them, and any other method is a single point on those. This sort of step missed our check against measurements. Against 3 measured activation energies of hydrides' and HCl's sticking on Si(001) and Ge(001), with zero-point terms added and the lowest of our mechanisms for each, r²SCAN+rVV10 was off by 0.33 eV on average (98% of their mean size), and too low in each. On the same structures the error was 0.26 eV (77%) in HSE06-D3(BJ), 0.21 eV (62%) in rev-vdW-DF2, 0.19 eV (57%) in RPBE. An apparent activation energy of sticking is only a rough measure of the saddle's energy from the gas. RPBE has no dispersion term, so can put a state that dispersion binds, as it does a large adsorbed molecule, far too high. The methods' agreement is therefore also counted without it."}, {"for": ["at the two atoms of one dimer (bare Si and bare Si)"], "about": "Plane-wave PAW DFT on slabs in the DFT code, with no zero-point terms. A learned potential proposed the structures, r²SCAN+rVV10 converged them, and any other method is a single point on those. This sort of step missed our check against measurements. Against 3 measured activation energies of hydrides' and HCl's sticking on Si(001) and Ge(001), with zero-point terms added and the lowest of our mechanisms for each, r²SCAN+rVV10 was off by 0.33 eV on average (98% of their mean size), and too low in each. On the same structures the error was 0.26 eV (77%) in HSE06-D3(BJ), 0.21 eV (62%) in rev-vdW-DF2, 0.19 eV (57%) in RPBE. An apparent activation energy of sticking is only a rough measure of the saddle's energy from the gas. RPBE has no dispersion term, so can put a state that dispersion binds, as it does a large adsorbed molecule, far too high. The methods' agreement is therefore also counted without it. A value “on a cluster” is a hybrid's on the slab, corrected to the named method on a cluster that is cut from it, and so isn't independent of that hybrid's."}], "members": [{"member": "at neighbouring atoms of two dimers in one row (bare Si and bare Si)", "r²SCAN+rVV10": -2.72, "HSE06-D3(BJ)": -2.85, "rev-vdW-DF2": -2.69, "RPBE": -2.27, "ωB97M-V": -3.07}, {"member": "at the two atoms of one dimer (bare Si and bare Si)", "r²SCAN+rVV10": -2.63, "CCSD(T) on a cluster": -2.64, "HSE06-D3(BJ)": -2.72, "rev-vdW-DF2": -2.41, "RPBE": -2.02, "ωB97M-V on a cluster": -2.71}], "agreement": {"margin": 0.03, "all methods but RPBE and CCSD(T) on a cluster and ωB97M-V on a cluster": {"on_each_member's_sign": {"agree": 2, "disagree": 0}, "on_each_pair's_order": {"agree": 1, "disagree": 0}}, "all methods": {"on_each_member's_sign": {"agree": 2, "disagree": 0}, "on_each_pair's_order": {"agree": 1, "disagree": 0}}, "HSE06-D3(BJ) against r²SCAN+rVV10": {"on_each_member's_sign": {"agree": 2, "disagree": 0}, "on_each_pair's_order": {"agree": 1, "disagree": 0}, "mean_difference": -0.11, "mean_absolute_difference_as_percent_of_the_mean_size": 4.1, "mean_absolute_difference_in_changes_between_members_as_percent_of_their_mean_size": 44.4}, "rev-vdW-DF2 against r²SCAN+rVV10": {"on_each_member's_sign": {"agree": 2, "disagree": 0}, "on_each_pair's_order": {"agree": 1, "disagree": 0}, "mean_difference": 0.125, "mean_absolute_difference_as_percent_of_the_mean_size": 4.7, "mean_absolute_difference_in_changes_between_members_as_percent_of_their_mean_size": 211.1}, "RPBE against r²SCAN+rVV10": {"on_each_member's_sign": {"agree": 2, "disagree": 0}, "on_each_pair's_order": {"agree": 1, "disagree": 0}, "mean_difference": 0.53, "mean_absolute_difference_as_percent_of_the_mean_size": 19.8, "mean_absolute_difference_in_changes_between_members_as_percent_of_their_mean_size": 177.8}}}]}